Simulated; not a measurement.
{"title": "A matched pair for the selective deposition of Ru: Ru(EtCp)₂, with SiMe₃Cl as the inhibitor, on Ru(0001) and on Si₃N₄", "precursor": "Ru(EtCp)₂ [bis(ethylcyclopentadienyl)ruthenium]", "inhibitor": "SiMe₃Cl [chlorotrimethylsilane]", "co-reactant": "H₂ [hydrogen]", "series": ["Selective deposition: Ru(EtCp)₂ [bis(ethylcyclopentadienyl)ruthenium], after each inhibitor, on two surfaces. The first is bare Ru(0001), and the second is amorphous Si₃N₄ with 4.3 NH₂ and 4.3 NH per nm²"], "method": "Plane-wave PAW DFT, on periodic slabs. Learned potentials quenched any glass and proposed the poses and paths, and r²SCAN+rVV10 refined the lowest, so it gives the structures, bond lengths and charges. The other functionals' energies are single points on those structures, with hybrids only where the slab has a gap. A lower pose or path may exist, and only a few sorts of first reaction were searched. On a layer those were up to three sorts at what is left of the surface, and one attack on the inhibitor.", "known_errors": "Such calculations failed our test of whether they predict a measured selectivity. A kinetic rule, which we fixed beforehand, turned their energies into a call of growth on one surface, on the other, or with no selectivity. It was right for 22 of 50 published cases (44%), where always saying “no selectivity” is right for 25. Of the 25 selective cases it got 6 and had 3 backwards, and it called 9 of the other 25 selective. Where all the functionals agreed it was right for 19 of 38. On 24 further cases it got 11, as does that same guess. This tests the slabs, the energies and that rule together, and says nothing of any one energy's accuracy. The simpler comparisons of rates that are given here weren't tested themselves, and neither they nor the methods' agreement should be read as a forecast of whether or where a film grows. Each surface is one small, ideal patch, which is taken to stay as it is. A rate is that of the most reactive site that was found, however scarce, so a face with few such sites can seem as reactive as one with many. Steps, grain boundaries, dirt, later reactions, the precursor's decomposition in the gas and the growth of nuclei are left out, so a ratio of first steps' rates isn't a film's selectivity. This method's transition states missed our check against measurements: r²SCAN+rVV10 put 18 of 19, mostly of small molecules on silicon and metals, lower against the gas than experiments do, and was off by 0.38 eV on average (76% of their mean size, or 3.7 decades in a rate at 250 °C), and rev-vdW-DF2 by 0.30 eV (59%). A second check judged r²SCAN+rVV10's mean errors by pass marks that we fixed beforehand. Its measurements are mostly of small molecules, and its desorptions mostly of weakly bound ones, near 200 K. The 55 free-energy barriers to desorption from metals were 22% off, mostly too high, which passes, but is no better than guessing one value for all (rev-vdW-DF2 was 30% off, mostly too low, and misses). Without Au and Ag r²SCAN+rVV10's error is 32%, which would miss. The 31 on bare oxides and graphite were 18% off, which passes (rev-vdW-DF2 was 29% off, and misses). The 20 prefactors of desorption were 1.5 decades off, mostly too high, which only just passes, but is no better than guessing one value for all. The 16 free-energy barriers to a first reaction on metals were 26% off, mostly too low, which misses (rev-vdW-DF2 was 26% off, mostly too low, and misses). The 14 free-energy barriers to a layer's decomposition on metals were 51% off, mostly too high, which misses, and is no better than guessing one value for all (rev-vdW-DF2 was 50% off, and misses). The worst was four times too high, in a perfect layer that left its fragments no free site, and 3 more layers gave no value. The 10 chances that a precursor reacts at a collision were 4.2 decades off, too high in 8, which misses, and is no better than guessing one value for all (rev-vdW-DF2 was 4.0 decades off, too high in 8, and misses). About half of those references are our estimates from the dose that saturates a face, whereas the calculation is for its best site. The 12 chances that H₂ or CH₄ reacts at a collision with a metal were 1.6 decades off, too high in 12, which passes (rev-vdW-DF2 was 1.0 decades off, too high in 10, and passes). The 43 full layers' densities were 27% off, which misses. On metals the outcome was right for 42 of 43 molecules that react on heating, and 18 of 27 that leave whole, which misses. Another 5 of its slowest cases hadn't ended. No rate was checked for a precursor of Mo, Ru or Hf, on a native oxide, or for any precursor on a layer. The Si₃N₄ slab isn't in its lowest form. The values here count from the slab as it was prepared, unless they say otherwise.", "definitions": "Energies are electronic ones, in eV, with no zero-point term. A binding energy, a top and a reaction energy count from the surface and the molecule apart, and are negative where they lie lower. A reaction's top is its highest saddle, or what stands in for one, and its products may lie higher still. Its barrier is that top above the whole molecule's bound state, as it's given. No barrier was searched between that state and the gas or a path's start, so the desorption barrier is taken as the binding's size. A reaction's values are those of the site where its path was followed, and its product may lie lower at another. A table of the fastest reaction's rates takes each method's own fastest at each temperature. But on a layer each reaction's way in from the gas was followed too, and gives the top where it's the harder step. A layer's loss counts from the intact layer, with any co-reactant apart. It's that of one of the better-held molecules, so a weaker one may go sooner, and the last ones later. A method that has no value for it is given r²SCAN+rVV10's in the fates. Those and the uptakes are a freshly dosed layer's, before any co-reactant. A star marks what is bound to the surface, and ·H a molecule or ligand that has taken up a hydrogen.", "rates": {"about": "Rates are by transition-state theory, from each named method's energies on r²SCAN+rVV10's structures, with a value for each temperature. The spread is the range of the methods' logarithms. rev-vdW-DF2 and optB88-vdW are close kin, so their agreement shows little. Gases are ideal, with their translation, rigid rotation, symmetry number and spin. Calculated vibrations are r²SCAN+rVV10's harmonic ones, of the whole molecule and of the surface's light atoms that it engages. A small imaginary one counts as real, and any under 50 cm⁻¹ is raised to that. Estimated vibrations come from a rule of ours, which turns a gas's rigid motions into soft vibrations and is fitted to calculated ones, so their prefactors are only typical ones. On 919 calculated states, most of them outside that fit, it misses the free energy's thermal part by 12% on average (about 13-fold in a rate at 280 °C), and by far more with bulky ligands, so it's shifted to match a like calculated state where there is one. For a bulky precursor that is bonded or reacting on an insulator's layer, that shift instead comes from fits of ours to how tightly its structure is held, made on about 4,000 calculated states. With each face left out in turn, they miss those states' thermal part by 5% on average (about threefold in a rate at 250 °C). They're less sure in the most crowded states, and at a top that is no saddle. On a conductor's layer the same fits are used, and are less sure, since they were made on insulators. They're corrected there by half of their mean miss on the clean face, for that precursor or else for others. Every site is taken to cover 0.2 nm², to match the calculated one, to ignore its neighbours and to trap each molecule that strikes it while it's empty. Desorption follows from that by detailed balance. “At once” marks a constant over kT/h, about 10¹³ s⁻¹, where this theory fails and no spread is given. A reaction's rate is how fast an unreacted site is converted for good, if that were its only reaction. A product can fall back until its by-product leaves, or until a further step uses it up, which is assumed to take a second. Only the time that a site spends unreacted is counted, so a rate can exceed that step's. A layer's group that leaves as a molecule counts as lost only once it's in the gas. An H atom that splits off an arriving molecule on a metal is assumed not to return. The rate includes the wait for a molecule, so it can't exceed the collisions, and methods that all reach that limit may still differ on the barrier. Tunnelling, other conformers and a weakly bound molecule's free gliding are left out, so the spread isn't the whole error. These are single steps on an ideal face, and not rates of growth.", "celsius": [150, 250, 350], "pressures_Pa": {"precursor": 10, "inhibitor": 100, "co-reactant": 100}}, "surfaces": {"Ru(0001)": {"is": "bare Ru(0001)", "work_function_eV": {"r²SCAN+rVV10": 5.15}}, "Si₃N₄": {"is": "amorphous Si₃N₄ with 4.3 NH₂ and 4.3 NH per nm²", "note": "This is one patch of 1.2 nm² of one glass, whose sites differ from each other and from other patches'. Its top has tetrahedra that share an edge, which may be unusually reactive.", "slab's_band_edges_from_the_vacuum_eV": {"r²SCAN+rVV10": {"highest_filled": -4.53, "lowest_empty": -0.76}, "HSE06-D3(BJ)": {"highest_filled": -5.15, "lowest_empty": -0.75}}}}, "precursor_on_the_clean_surfaces": {"Ru(0001)": {"cell": "1.01 nm², 64 atoms before the gas, 3×3 k-points and 510 eV", "doubts": ["Some of these results are doubtful; see the notes after them."], "whole_molecule": {"held_by": "3 bonds between its Ru and the face's Ru and 5 bonds between its C and the face's Ru", "shortest_distances_Å": {"its Ru to the face's Ru": 2.56, "its C to the face's Ru": 2.14}, "its_most_stretched_bond": "Ru–C, by 114%", "bader_charge_of_the_bound_molecule_e": -0.38, "binding_energy_eV": {"r²SCAN+rVV10": -3.15, "rev-vdW-DF2": -2.7, "optB88-vdW": -2.62, "spread": "0.53 eV (17%)"}, "vibrations": "calculated", "desorption": {"log10_prefactor_per_second_at_250_C": 18.1, "log10_rate_constant_per_second": {"r²SCAN+rVV10": [-20.3, -13.0, -8.0], "rev-vdW-DF2": [-15.0, -8.6, -4.3], "optB88-vdW": [-14.0, -7.9, -3.7], "spread": [6.3, 5.1, 4.3]}}}, "fastest_reaction_by_r²SCAN+rVV10_at_250_C": {"equation": "Ru(EtCp)₂ → C₁₄H₁₇Ru* + H*, by C–H scission", "doubts": ["Its top is the highest structure on the lowest way through all that DFT's search calculated, and may be no true saddle.", "Some of these results are doubtful; see the notes after them."], "sort": "scission of one of its C–H bonds", "lengths_at_its_top_Å": {"C–H, parting": 1.44}, "bader_charge_of_the_gas's_atoms_at_its_end_e": -0.59, "vibrations": "calculated", "log10_prefactor_per_second_at_250_C": 13.0, "notes_on_the_results": {"doubts": ["An approximate top stands in for its transition state, so its rate is rough.", "On its path the molecule comes near its periodic image, so the values include that contact."]}}, "log10_rate_of_the_fastest_reaction_per_site_per_second": {"r²SCAN+rVV10": [4.2, 4.1, 4.1], "rev-vdW-DF2": [4.2, 4.1, 4.1], "optB88-vdW": [4.2, 4.1, 4.1], "spread": [0.0, 0.0, 0.0]}, "other_reactions": [{"equation": "Ru(EtCp)₂ → Ru(EtCp)* + EtCp*", "no_result": "DFT followed it, but its top, its product or its rate was unsound, so its values are left out. As calculated it wasn't clearly faster than those that are given, though it might be."}], "notes_on_the_results": {"doubts": ["The bound molecule comes within 2.3 Å of its periodic image, so its energy includes that contact.", "The bound molecule has a bond far longer than in the gas (Ru–C, by 114%), so it's only loosely called whole. Its binding, and the barriers that count from it, are those of a molecule that has already opened or partly come apart."]}}, "Si₃N₄": {"cell": "1.16 nm², 105 atoms before the gas, 1×1 k-points and 510 eV", "doubts": ["Some of these results are doubtful; see the notes after them."], "whole_molecule": {"held_by": "no bond or hydrogen bond, going by distances", "shortest_distances_Å": {"its H to the face's Si": 2.65}, "bader_charge_of_the_bound_molecule_e": -0.01, "binding_energy_eV": {"r²SCAN+rVV10": -0.91, "rev-vdW-DF2": -0.8, "optB88-vdW": -1.08, "HSE06-D3(BJ)": -1.05, "ωB97M-V": -1.04, "spread": "0.28 eV (31%)"}, "vibrations": "calculated", "desorption": {"log10_prefactor_per_second_at_250_C": 17.6, "log10_rate_constant_per_second": {"r²SCAN+rVV10": [8.0, 9.8, 11.0], "rev-vdW-DF2": [9.3, 10.9, 12.0], "optB88-vdW": [6.0, 8.2, 9.7], "HSE06-D3(BJ)": [6.3, 8.5, 9.9], "ωB97M-V": [6.5, 8.6, 10.0], "spread": [3.3, 2.7, 2.3]}}}, "fastest_reaction_by_r²SCAN+rVV10_at_250_C": {"equation": "N–H* + Ru(EtCp)₂ → N–Ru(EtCp)* + EtCpH", "doubts": ["Some of these results are doubtful; see the notes after them."], "sort": "exchange of its EtCp with the face's N–H", "lengths_at_its_top_Å": {"N–H, parting": 1.43, "H–C, forming": 1.29, "Ru–N, forming": 2.11}, "barrier_eV": {"r²SCAN+rVV10": 2.53, "rev-vdW-DF2": 2.42, "optB88-vdW": 2.37, "HSE06-D3(BJ)": 2.73, "ωB97M-V": 3.03, "spread": "0.66 eV (26%)"}, "reaction_energy_with_the_by_product_in_the_gas_eV": {"r²SCAN+rVV10": 1.74, "rev-vdW-DF2": 1.67, "optB88-vdW": 1.47, "HSE06-D3(BJ)": 1.69, "ωB97M-V": 1.82, "spread": "0.35 eV (20%)"}, "desorption_barrier_of_the_by_product_eV": {"r²SCAN+rVV10": 0.66, "rev-vdW-DF2": 0.56, "optB88-vdW": 0.74, "HSE06-D3(BJ)": 0.54, "ωB97M-V": 0.48, "spread": "0.26 eV (39%)"}, "vibrations": "calculated", "log10_prefactor_per_second_at_250_C": 12.3, "notes_on_the_results": {"doubts": ["A stretch of its way has no located saddle, and a higher one may lie there.", "A path with a saddle 0.18 eV lower was passed over, for its poorer product or its other stages."]}}, "log10_rate_of_the_fastest_reaction_per_site_per_second": {"r²SCAN+rVV10": [-20.0, -16.4, -14.0], "rev-vdW-DF2": [-20.1, -16.5, -14.1], "optB88-vdW": [-16.2, -13.4, -11.4], "HSE06-D3(BJ)": [-20.8, -17.1, -14.5], "ωB97M-V": [-24.4, -20.1, -17.0], "spread": [8.2, 6.7, 5.6]}, "notes_on_the_results": {"doubts": ["The bound molecule comes within 2.7 Å of its periodic image, so its energy includes that contact."]}}}, "inhibitor_on_the_clean_surfaces": {"Ru(0001)": {"cell": "1.01 nm², 64 atoms before the gas, 3×3 k-points and 510 eV", "whole_molecule": {"held_by": "1 bond between its Cl and the face's Ru", "shortest_distances_Å": {"its Cl to the face's Ru": 2.54}, "bader_charge_of_the_bound_molecule_e": 0.01, "binding_energy_eV": {"r²SCAN+rVV10": -0.87, "rev-vdW-DF2": -0.68, "optB88-vdW": -0.76, "spread": "0.19 eV (22%)"}, "vibrations": "calculated", "desorption": {"log10_prefactor_per_second_at_250_C": 15.9, "log10_rate_constant_per_second": {"r²SCAN+rVV10": [6.5, 8.4, 9.5], "rev-vdW-DF2": [8.8, 10.2, 11.1], "optB88-vdW": [7.9, 9.4, 10.4], "spread": [2.3, 1.8, 1.6]}}}, "fastest_reaction_by_r²SCAN+rVV10_at_250_C": {"equation": "SiMe₃Cl → C₃H₈ClSi* + H*, by C–H scission", "doubts": ["Some of these results are doubtful; see the notes after them."], "sort": "scission of one of its C–H bonds", "lengths_at_its_top_Å": {"C–H, parting": 1.49}, "bader_charge_of_the_gas's_atoms_at_its_end_e": -0.64, "vibrations": "calculated", "log10_prefactor_per_second_at_250_C": 12.4, "notes_on_the_results": {"doubts": ["By r²SCAN+rVV10 at 250 °C its H could return within a second, so its rate holds only if that H is carried off.", "Its reaction energy is that of a lower form of the product, to which no way was calculated."]}}, "log10_rate_of_the_fastest_reaction_per_site_per_second": {"r²SCAN+rVV10": [5.3, 5.1, 4.7], "rev-vdW-DF2": [3.6, 3.2, 2.9], "optB88-vdW": [3.0, 2.7, 2.6], "spread": [2.3, 2.4, 2.1]}, "other_reactions": [{"equation": "SiMe₃Cl → SiMe₃* + Cl*", "doubts": ["Some of these results are doubtful; see the notes after them."], "notes_on_the_results": {"doubts": ["Its reaction energy is that of a lower form of the product, to which no way was calculated."]}}, {"equation": "SiMe₃Cl → SiC₂H₆* + CH₃* + Cl*", "doubts": ["Some of these results are doubtful; see the notes after them."], "notes_on_the_results": {"doubts": ["Bonds other than its own changed too, and the energies include that.", "Its reaction energy is that of a lower form of the product, to which no way was calculated."]}}]}, "Si₃N₄": {"cell": "1.16 nm², 105 atoms before the gas, 1×1 k-points and 510 eV", "whole_molecule": {"held_by": "no bond or hydrogen bond, going by distances", "shortest_distances_Å": {"its Cl to the face's H": 2.7}, "bader_charge_of_the_bound_molecule_e": 0.0, "binding_energy_eV": {"r²SCAN+rVV10": -0.55, "rev-vdW-DF2": -0.52, "optB88-vdW": -0.67, "HSE06-D3(BJ)": -0.66, "ωB97M-V": -0.61, "spread": "0.15 eV (27%)"}, "vibrations": "calculated", "desorption": {"log10_prefactor_per_second_at_250_C": 16.1, "log10_rate_constant_per_second": {"r²SCAN+rVV10": [10.8, 11.8, 12.5], "rev-vdW-DF2": [11.2, 12.2, 12.8], "optB88-vdW": [9.4, 10.7, 11.6], "HSE06-D3(BJ)": [9.5, 10.8, 11.6], "ωB97M-V": [10.1, 11.3, 12.0], "spread": [1.8, 1.5, 1.2]}}}, "fastest_reaction_by_r²SCAN+rVV10_at_250_C": {"equation": "N–H* + SiMe₃Cl → N–SiMe₃* + HCl", "sort": "exchange of its Cl with the face's N–H", "lengths_at_its_top_Å": {"N–H, parting": 1.02, "Si–Cl, parting": 2.52, "Si–N, forming": 2.01}, "barrier_eV": {"r²SCAN+rVV10": 0.92, "rev-vdW-DF2": 0.92, "optB88-vdW": 0.92, "HSE06-D3(BJ)": 0.91, "ωB97M-V": 1.06, "spread": "0.15 eV (16%)"}, "top_eV": {"r²SCAN+rVV10": 0.37, "rev-vdW-DF2": 0.4, "optB88-vdW": 0.25, "HSE06-D3(BJ)": 0.25, "ωB97M-V": 0.45, "spread": "0.20 eV (54%)"}, "reaction_energy_with_the_by_product_in_the_gas_eV": {"r²SCAN+rVV10": 0.16, "rev-vdW-DF2": 0.14, "optB88-vdW": 0.01, "HSE06-D3(BJ)": -0.01, "ωB97M-V": 0.04, "spread": "0.17 eV (106%)"}, "vibrations": "calculated", "log10_prefactor_per_second_at_250_C": 10.4, "notes_on_the_results": {"doubts": ["At its path's end the HCl has given its proton to another atom, so its desorption energy includes its forming again."]}}, "log10_rate_of_the_fastest_reaction_per_site_per_second": {"r²SCAN+rVV10": [-6.1, -5.0, -4.3], "rev-vdW-DF2": [-6.5, -5.4, -4.6], "optB88-vdW": [-4.7, -3.9, -3.4], "HSE06-D3(BJ)": [-4.7, -3.9, -3.3], "ωB97M-V": [-7.0, -5.8, -5.0], "spread": [2.3, 1.9, 1.7]}}}, "inhibitor_layers": {"Ru(0001)": {"form": "a layer of SiC₃H₈Cl from SiMe₃Cl, held by C–Ru and Cl–Ru bonds (SiMe₃Cl → SiC₃H₈Cl* + ½ H₂)", "doubts": ["Some of these results are doubtful; see the notes after them."], "molecules_in_the_cell": 4, "molecules_per_nm2": 2.5, "height_Å": 5.0, "bonds_to_the_face": {"Si–Ru": {"for_each_molecule": 0.5, "mean_Å": 2.34}, "C–Ru": {"for_each_molecule": 3.0, "mean_Å": 2.23}, "Cl–Ru": {"for_each_molecule": 1.0, "mean_Å": 2.55}}, "share_of_the_face_hidden_from_above": 0.87, "widest_opening_from_above_Å": 1.7, "widest_opening_with_one_missing_Å": 4.5, "energy_of_adding_the_first_eV": {"r²SCAN+rVV10": -0.9, "rev-vdW-DF2": -0.7, "optB88-vdW": -0.63, "spread": "0.27 eV (30%)"}, "loss_by_heat": {"doubts": ["Only the scission of one of each molecule's Si–C bonds was searched. Its other bonds may part far sooner.", "Some of these results are doubtful; see the notes after them."], "vibrations": "calculated and estimated", "log10_rate_of_crossing_its_top_per_molecule_per_second": {"r²SCAN+rVV10": [12.0, 12.1, 12.1], "rev-vdW-DF2": [12.2, 12.2, 12.2], "optB88-vdW": [11.7, 11.8, 11.9], "spread": [0.5, 0.4, 0.3]}, "notes_on_the_results": {"doubts": ["By r²SCAN+rVV10 at 250 °C its product mostly falls back, so its rate of crossing is an upper limit on its decomposing by this path.", "In C₃H₈ClSi* → CH₂* + C₂H₆ClSi* nothing was followed to the gas. Its products lie where the path ended, which may be far above their lowest places. So the molecule may decompose nearly as fast as it crosses that top.", "Of the layer's molecules, 2 broke further as it was packed. Only the others were tried, and the best held of those where the better-held half has none."]}}, "notes_on_the_results": {"doubts": ["In the layer with a hole other bonds changed as DFT relaxed it (1 Si–C parted and 1 Si–Cl parted), which its energy includes."]}}, "Si₃N₄": {"form": "a layer of SiC₃H₉ from SiMe₃Cl, held by Si–N bonds, in place of some of the face's H (SiMe₃Cl + H* → SiC₃H₉* + HCl)", "molecules_in_the_cell": 3, "molecules_per_nm2": 2.6, "height_Å": 3.5, "bonds_to_the_face": {"Si–N": {"for_each_molecule": 1.0, "mean_Å": 1.74}}, "share_of_the_face_hidden_from_above": 0.77, "widest_opening_from_above_Å": 3.9, "widest_opening_with_one_missing_Å": 4.4, "face's_protons_left_in_the_cell": {"N–H": 12}, "energy_of_adding_the_first_eV": {"r²SCAN+rVV10": 0.16, "rev-vdW-DF2": 0.14, "optB88-vdW": 0.01, "HSE06-D3(BJ)": -0.01, "ωB97M-V": 0.04, "spread": "0.17 eV (106%)"}, "notes_on_the_results": {"doubts": ["By r²SCAN+rVV10 this form wouldn't be taken up in 100 s at 100 Pa and then stay for a second, between 100 and 300 °C, so the layer may not form.", "At 200 °C, with the inhibitor at 100 Pa and what it gives off at 0.1 Pa, this layer's free energy is about 0.4 eV a cell above that of a layer of 2 molecules, by r²SCAN+rVV10 and a lone molecule's thermal terms. So it would fill only with more of the inhibitor, or less of that gas."]}}}, "precursor_on_a_full_layer": {"Si₃N₄": "It wasn't calculated, since this layer isn't shown to stay at any of these temperatures, by any of the methods."}, "precursor_on_a_layer_with_one_molecule_missing": {"Ru(0001)": {"note": "These take the layer as given, though r²SCAN+rVV10 doesn't show it to stay at 150 or 250 or 350 °C.", "doubts": ["Some of these results are doubtful; see the notes after them."], "not_searched": ["No further reaction was searched, since in the learned potential the precursor reacts freely with the face itself."], "whole_molecule": {"held_by": "bonding of its Ru to the face's Ru and bonding of its C to the face's Ru", "shortest_distances_Å": {"its C to the face's Ru": 2.4, "its Ru to the face's Ru": 2.58}, "height_of_its_Ru_above_the_undisturbed_layer's_highest_heavy_atom_Å": -2.3, "bader_charge_of_the_bound_molecule_e": -0.09, "binding_energy_eV": {"r²SCAN+rVV10": -0.49, "rev-vdW-DF2": -0.29, "optB88-vdW": -0.65, "spread": "0.36 eV (73%)"}, "vibrations": "estimated", "desorption": {"log10_rate_constant_per_second": {"r²SCAN+rVV10": [12.2, "at once", "at once"], "rev-vdW-DF2": ["at once", "at once", "at once"], "optB88-vdW": [10.2, 11.7, 12.7]}}}, "fastest_reaction_by_r²SCAN+rVV10_at_250_C": {"equation": "Ru(EtCp)₂ → C₁₄H₁₇Ru* + H*, by C–H scission", "doubts": ["Some of these results are doubtful; see the notes after them."], "sort": "scission of one of its C–H bonds", "lengths_at_its_top_Å": {"C–H, parting": 1.45}, "vibrations": "estimated", "log10_prefactor_per_second_at_250_C": 12.3, "notes_on_the_results": {"doubts": ["By r²SCAN+rVV10 at 250 °C its H could return within a second, so its rate holds only if that H is carried off.", "The search moved inhibitors by up to 1.8 Å across the face, and the energies include that. No barrier to those moves was calculated, so the layer may block more than this shows.", "Other bonds changed too, or an inhibitor was pushed up, and the energies include that."]}}, "log10_rate_of_the_fastest_reaction_per_site_per_second": {"r²SCAN+rVV10": [2.0, 1.3, 0.8], "rev-vdW-DF2": [-0.5, -0.8, -0.9], "optB88-vdW": [2.6, 1.8, 1.2], "spread": [3.1, 2.6, 2.1]}, "notes_on_the_results": {"doubts": ["The search moved inhibitors by up to 1.8 Å across the face, and the energies include that. No barrier to those moves was calculated, so the layer may block more than this shows.", "Other bonds changed too, or an inhibitor was pushed up, and the energies include that.", "The precursor binds less strongly here than on the full layer. That layer's pose was tried here too, less the missing molecule, and did worse than there."]}}, "Si₃N₄": "It wasn't calculated, since this layer isn't shown to stay at any of these temperatures, by any of the methods."}, "comparison": {"about": "These are calculated steps on ideal slabs, and no forecast of whether or where a film grows, even where the methods agree. A rule that we built on such steps called 22 of 50 published cases of selective deposition rightly (44%), where always saying “no selectivity” gets 25. What follows comes from the same states as the rates above. The precursor's uptake is how often an empty site gains it for at least a second. Where the bound molecule stays that long, every collision is assumed to count, less any that a calculated saddle before that state turns back. Otherwise it's the collisions times the chance of its likeliest reaction that leaves its central atom there. It has a range where a product can fall back or carry that atom off, or where the whole molecule, if it ignored its neighbours, would fill most sites but leaves within a second, as the further step that uses that state up takes a second or no time. Where r²SCAN+rVV10 has a by-product leave within that second, its calculated exit is the further step, and gives no range. By our own criterion the inhibitor stays where a lone molecule takes the layer's form within 100 s at 100 Pa, and then can't return to the gas within a second. A form that loses an H to a metal, or an acidic one to a bare metallic nitride's N or a metal's adsorbed O (whose hop to the metal is assumed), stays instead unless it's over 0.2 eV uphill in free energy, with that H adsorbed or gone as H₂ at 0.1 Pa, and always where we lack the H's energy. The layer is then taken to be complete, unless heat removes one of its molecules, or takes one over the top of a scission on a metal (other than a β hydrogen's), within a second, which may only thin it, and the precursor then has no rate. Nor has it where a form that wouldn't last crosses such a top, or loses one of two fragments other than H, sooner than it returns to the gas. Otherwise, where no form stays the surface is taken to be clean, though a few molecules may still break there, and where only another form does, whose layer wasn't calculated, the precursor has no rate. A layer is full by our own cut-off on what a further molecule gains, and a missing molecule's site is as it was before the inhibitor came. Further bonds, cross-links and reactions of a molecule's leftover ligands are left out, and only a few sorts of loss were searched. A form that has given off a by-product is assumed not to return, though on a hydroxylated oxide it might, by taking a neighbouring OH's proton.", "the_inhibitor's_fate": {"Ru(0001)": {"note": "These leave out a possible way of decomposing, which wasn't searched.", "r²SCAN+rVV10": ["thins or decomposes", "thins or decomposes", "thins or decomposes"], "rev-vdW-DF2": ["thins or decomposes", "thins or decomposes", "thins or decomposes"], "optB88-vdW": ["thins or decomposes", "thins or decomposes", "thins or decomposes"]}, "Si₃N₄": {"r²SCAN+rVV10": ["reacts too slowly to stay", "reacts too slowly to stay", "reacts too slowly to stay"], "rev-vdW-DF2": ["reacts too slowly to stay", "reacts too slowly to stay", "reacts too slowly to stay"], "optB88-vdW": ["reacts too slowly to stay", "reacts too slowly to stay", "reacts too slowly to stay"], "HSE06-D3(BJ)": ["reacts too slowly to stay", "reacts too slowly to stay", "reacts too slowly to stay"], "ωB97M-V": ["reacts too slowly to stay", "reacts too slowly to stay", "reacts too slowly to stay"]}}, "log10_of_the_precursor's_uptake_on_Ru(0001)_over_that_on_Si₃N₄": {"without the inhibitor": {"r²SCAN+rVV10": [24.2, 20.6, 18.1], "rev-vdW-DF2": [24.3, 20.7, 18.2], "optB88-vdW": [20.4, 17.5, 15.5], "spread": [3.9, 3.2, 2.7]}}, "at_250_C": {"the inhibitor": "By r²SCAN+rVV10, on Ru(0001) the inhibitor thins or decomposes, and on Si₃N₄ it reacts too slowly to stay. On Ru(0001) the layer's form lasts only if the H that it loses is carried off. On Ru(0001) heat breaks up a better-held molecule of the layer in very roughly 10^-12 s (C₃H₈ClSi* → CH₂* + C₂H₆ClSi*, -0.3 eV), though its fragments may rejoin. What that leaves can differ from the calculated gap. On Ru(0001) 2 of the layer's 4 molecules broke further as it was packed.", "without the inhibitor": "By r²SCAN+rVV10, on Ru(0001) the precursor binds by 3.2 eV and stays, and is assumed to be taken up at every collision, which is an upper limit, as any barrier on its way in is left out. On Ru(0001) its bound state already has a bond far longer than in the gas, and so is partly reacted. On Si₃N₄ the precursor is taken up by reacting (N–H* + Ru(EtCp)₂ → N–Ru(EtCp)* + EtCpH), at under 10^-10 s⁻¹. On Si₃N₄ part of that reaction's way has no calculated top, so the rate may be too high. On Si₃N₄ that reaction may have an easier way than the one that is given, so the rate may be too low. Its calculated uptake is at least tenfold faster on Ru(0001) by all 3 methods."}}, "run_times": {"about": "Measured hours of all the calculations that this pair draws on, most of which other records share. A card is a GPU.", "programs": ["dft", "dft", "PET-MAD-S 1.6.0", "simple-dftd3 1.7"], "r²SCAN+rVV10": {"core_hours": 2307.38, "card_hours": 0.31}, "rev-vdW-DF2": {"core_hours": 218.75}, "optB88-vdW": {"core_hours": 301.58}, "HSE06-D3(BJ)": {"core_hours": 0.28, "card_hours": 0.08}, "ωB97M-V": {"core_hours": 0.68, "card_hours": 0.14}, "searches, and other runs": {"core_hours": 572.84, "card_hours": 0.2}}}